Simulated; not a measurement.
{"formula": "In4As3P", "space_group": "Pmm2", "property": "Seebeck coefficient against doping and temperature", "of": {"carriers": "electrons"}, "method": {"name": "Boltzmann equation at a constant relaxation time, on r²SCAN's bands with spin–orbit coupling and without rVV10", "program": "The DFT code and BoltzTraP2 26.3.1", "known_error": "In our tests on 18 doped crystals with gaps under 1 eV in r²SCAN, it missed 76 measured coefficients by 24 μV/K in the median, and nine in ten by under 100. Our checks add no k-points between the lines that a note describes, so a value can occasionally be off by several times what they show, above all where many bands cross near an edge, as in a supercell."}, "notes": ["The undoped values hang on the gap, and the coefficient above all on the assumption that electrons and holes have the same relaxation time. At 300 K they hold only for a perfect crystal, since a real one's defects can outnumber so few carriers.", "Each mass is that of one parabolic band with as many electrons and the same conductivity or Seebeck coefficient. Those are of the electrons alone, and count the undoped crystal's own among them.", "The values without an axis are for grains of all orientations side by side.", "While one sign of carrier conducts, the coefficient depends on how the relaxation time changes with energy, and not on its length. The second set of values has scattering in proportion to the density of states, which in doped crystals missed measurements by more, nearly always falling short, and sometimes had the wrong sign.", "The highest power factor is sought among the dopings of 10¹⁷ to 10²¹ per cm³ that give the coefficient the carriers' own sign, and leave the Fermi level within 0.5 eV of the gap.", "Doping only moves the Fermi level in the static crystal's bands, which is crude at 10²¹ per cm³. Phonon drag and polarons are left out, and whether the crystal can be so doped or so heated isn't calculated."], "caution": "Some of these results are doubtful; see the notes after them.", "values": {"net_doping_per_cm3": [1e+18, 1e+19, 1e+20, 1e+21], "seebeck_coefficient_microvolt_per_K": {"300 K": [null, -34, null, null], "600 K": [null, -69, null, null], "900 K": [-145, -102, null, null]}, "seebeck_coefficient_with_scattering_by_density_of_states_microvolt_per_K": {"300 K": [null, -1, null, null], "600 K": [null, -7, null, null], "900 K": [null, -20, null, null]}, "seebeck_coefficient_by_axis_microvolt_per_K": {"a": {"300 K": [null, -34, null, null], "600 K": [-163, -68, null, null], "900 K": [-139, -101, null, null]}, "b": {"300 K": [null, -34, null, null], "600 K": [null, -69, null, null], "900 K": [null, -102, null, null]}, "c": {"300 K": [null, -35, null, null], "600 K": [-165, -69, null, null], "900 K": [-146, -102, null, null]}}, "conductivity_over_relaxation_time_1e18_per_ohm_m_s": {"300 K": [null, 3.6, null, null], "600 K": [0.58, 3.4, null, null], "900 K": [0.9, 3.3, null, null]}, "conductivity_over_relaxation_time_by_axis_1e18_per_ohm_m_s": {"a": {"300 K": [0.66, 3.6, null, null], "600 K": [0.6, 3.5, null, null], "900 K": [0.92, 3.3, null, null]}, "b": {"300 K": [null, 3.6, null, null], "600 K": [null, 3.4, null, null], "900 K": [null, 3.2, null, null]}, "c": {"300 K": [0.63, 3.5, null, null], "600 K": [0.57, 3.4, null, null], "900 K": [0.88, 3.2, null, null]}}, "undoped_seebeck_coefficient_microvolt_per_K": {"300 K": null, "600 K": null, "900 K": -129}, "undoped_seebeck_coefficient_with_scattering_by_density_of_states_microvolt_per_K": {"300 K": null, "600 K": null, "900 K": null}, "undoped_seebeck_coefficient_by_axis_microvolt_per_K": {"a": {"300 K": null, "600 K": -180, "900 K": -118}, "b": {"300 K": null, "600 K": null, "900 K": null}, "c": {"300 K": null, "600 K": -193, "900 K": -130}}, "undoped_conductivity_over_relaxation_time_1e18_per_ohm_m_s": {"300 K": null, "600 K": null, "900 K": 0.71}, "undoped_conductivity_over_relaxation_time_by_axis_1e18_per_ohm_m_s": {"a": {"300 K": null, "600 K": 0.19, "900 K": 0.73}, "b": {"300 K": null, "600 K": null, "900 K": null}, "c": {"300 K": null, "600 K": 0.17, "900 K": 0.7}}, "undoped_carriers_of_each_sign_per_cm3": {"300 K": 5100000000000000.0, "600 K": 2.7e+17, "900 K": 1.4e+18}, "fermi_level_above_the_conduction_band_bottom_eV": {"300 K": [0.1, 0.33, null, null], "600 K": [0.07, 0.32, null, null], "900 K": [0.08, 0.29, null, null]}, "conductivity_mass_in_electron_masses": {"300 K": [null, 0.079, null, null], "600 K": [0.051, 0.082, null, null], "900 K": [0.063, 0.087, null, null]}, "seebeck_mass_in_electron_masses": {"300 K": [null, 0.053, null, null], "600 K": [null, 0.055, null, null], "900 K": [0.045, 0.058, null, null]}, "highest_power_factor_over_relaxation_time_1e10_W_per_m_K2_s": {"300 K": null, "600 K": null, "900 K": null}, "doping_at_that_power_factor_per_cm3": {"300 K": null, "600 K": null, "900 K": null}, "seebeck_coefficient_at_that_power_factor_microvolt_per_K": {"300 K": null, "600 K": null, "900 K": null}, "with_a_coefficient_of_at_least_100_microvolt_per_K": {"highest_power_factor_over_relaxation_time_1e10_W_per_m_K2_s": {"900 K": 3.4}, "doping_at_that_power_factor_per_cm3": {"900 K": 1e+19}, "seebeck_coefficient_at_that_power_factor_microvolt_per_K": {"900 K": -100}}, "gap_of_these_bands_eV": 0.28}, "structure": {"cell": {"a": 4.264, "b": 8.531, "c": 6.032}, "sites": [["In", "1a", 0, 0, 0], ["In", "1b", 0, 0.5, 0.0151], ["In", "2h", 0.5, 0.2559, 0.4998], ["As", "1c", 0.5, 0, 0.2544], ["As", "2g", 0, 0.2536, 0.7538], ["P", "1d", 0.5, 0.5, 0.2532]], "relaxed_in": "r²SCAN+rVV10", "starting_structure": "a calculated one from the Materials Project"}, "ground_state": {"method": "r²SCAN+rVV10", "program": "dft", "energy_above_hull_meV_per_atom": 2, "magnetic_order": "none"}, "notes_on_the_results": {"notes": ["The undoped crystal's own electrons and holes change the coefficient by 10 μV/K or more up to 10¹⁸ per cm³ at 900 K, and the second set's often at heavier doping and lower temperature too. Those values hang on the gap, and on giving electrons and holes the same relaxation time. r²SCAN usually makes a gap too narrow. HSE06 gives these bands a gap of 0.59 eV.", "The bands have a gap of 0.28 eV, against a gap of 0.36 eV without spin–orbit coupling.", "Within 0.3 eV of their bottom, the conduction bands have minima at Γ (one valley).", "The sums count the calculated bands' states within 1.2 eV of the band edges, with BoltzTraP2's limit on the Fermi function's argument (fd._FD_XMAX) set to 60. For the second set, our script finds the mean squared velocity at each energy in bins of 0.005 meV, on up to eight randomly shifted k-meshes.", "BoltzTraP2 interpolated the bands from 672 k-points that symmetry leaves distinct, and misses further points near the edges by about 1 meV. The crystal's lattice planes lie up to 8.5 Å apart, so each k-point near a band edge was put on a line of 12 across the zone, at right angles to those planes. As a check, the sums were repeated with lines of half as many, and with a Fourier series that is smoother from one line to the next, and on a coarser mesh of the interpolated bands, each time with other random shifts. That changes the given tables of Seebeck coefficients and conductivities by 5% or less, with a coefficient's size taken as at least 86 μV/K and at most 500. Any that it changes by over 5%, or doesn't give, is null, as is an axis's coefficient wherever its conductivity is. So is any mass or power factor that rests on one, or itself changes by over 10%, or whose best doping isn't settled.", "A Seebeck coefficient is also null where the Fermi level would lie over 0.5 eV beyond the gap, which wasn't calculated.", "The remaining notes are on the crystal's structure and ground state.", "In r²SCAN+rVV10, a gap as narrow as this crystal's is often half the real one, or less."]}, "run_times": {"this_property": ["r²SCAN single point, 2 runs (8 atoms): 10 s (54 k-points) and 20 s (180 k-points) on 4 vCPUs (AMD EPYC).", "r²SCAN single point with band energies (8 atoms, 108 k-points, bands at 135 k-points): 10 s on 16 vCPUs (AMD EPYC).", "r²SCAN single point with band energies, 2 runs (8 atoms, 108 k-points): 11 s (bands at 5 k-points) and 14 s (bands at 17 k-points) on 4 vCPUs (AMD EPYC).", "r²SCAN+SOC single point with band energies, 4 runs (8 atoms, 96 k-points): from 18 s (bands at 23 k-points) to 48 s (bands at 135 k-points) on 16 vCPUs (AMD EPYC), summing to 2.2 min.", "r²SCAN+SOC single point with band energies, 2 runs (8 atoms, 96 k-points, bands at 199 k-points): 4.0 to 7.2 min each on 4 vCPUs (Intel Xeon).", "BoltzTraP2, band interpolation and Boltzmann transport, 4 runs (8 atoms, 10 bands): from 25 s to 50 s (both of those: 672 irreducible k-points) on 4 vCPUs (AMD EPYC), summing to 2.5 min.", "BoltzTraP2, band interpolation and search for valleys (8 atoms, 10 bands, 280 irreducible k-points): 13 s on 4 vCPUs (AMD EPYC).", "Together these used 98 vCPU-minutes."]}}